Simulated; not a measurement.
{"what": "the F 1s, O 1s, Si 2p and In 3d XPS lines at a defect", "defect": "a vacancy of O", "passivant": "H and F", "place": "0.8 Å into the amorphous InGaZnO₄ from interface 1, amorphous InGaZnO₄ under amorphous SiO₂", "stack": "amorphous SiO₂ on amorphous InGaZnO₄", "model": "The clean cell has 245 atoms and is 11.0 × 11.0 Å in the plane. It repeats 14 Å of amorphous InGaZnO₄ and 12 Å of amorphous SiO₂, with no vacuum. The periodic stack has 14 Å of amorphous InGaZnO₄ and 12 Å of amorphous SiO₂, with two abrupt interfaces and no hydrogen. Both glasses were melted and quenched together, with walls to keep their cations from mixing, on the learned potential NEP89, and then annealed on the learned potential PET-MAD, while a restraint kept the layers from polarising along the normal. This one was chosen from 8 that r²SCAN relaxed, by their energies, gaps, built-in fields and odd coordinations. r²SCAN aged it by keeping whichever of 644 local disturbances lowered it, and relaxed its atoms and its period at a fixed area. The disorder of so small a cell leaves a built-in field of about 0.6 V/nm in the amorphous SiO₂, in r²SCAN. It is one model of many possible local structures.", "method": "XPS binding energies by ΔSCF in VASP 6.6.1, with plane waves to 420 eV and PAW potentials, in the screened hybrid HSE06, the meta-GGA r²SCAN and the GGA PBEsol, each self-consistent. A binding energy is the total energy with one core electron taken from one atom, less the ground state's, with the atoms held. The valence electrons relax about the hole. The hole is spherical and has no spin, and the other core electrons are frozen, so there are no multiplets, spin–orbit splittings, satellites or widths. The structures were relaxed beforehand in our DFT code's HSE06. The runs have the one k-point (¼, ¼, ¼). The electron leaves the cell, and the hole's periodic images are removed by this study's own solution of Komsa and Pasquarello's model, with the layers' calculated optical permittivities. That leaves a lone hole at its nearest interface, with the thick layer on each side going on for ever, and with any layer of under 8.5 Å between them as it is. No layer has free carriers. The defect has the lowest form that a search found near its site, from starts that were built by rule or proposed by learned potentials. It's named as it was built, and its bonds show what it became. Only a few of the added and near atoms have a hole. Most near ones were picked for a bond to an added atom or for the largest change of their potential in our DFT code, so they aren't typical. Each charge has the spin that a search for lower electronic states found in our DFT code, and keeps it with the hole. Of the charges that stayed at the defect, those given are up to three that HSE06 has lowest as the Fermi level crosses the upper half of the gap of amorphous InGaZnO₄, with the one at its top, and the neutral one of a bare O vacancy. None under −4 was tried, and those over +4 only for some impurities and added protons. The defect's own images are removed by that model too, with static permittivities, and its cell is lined up with the clean stack at the far atoms. The PAW files are F, Ga_d, H, In_d, O, Si_GW and Zn. VASP's warning from BRMIX comes once, as a charged cell's run starts from neutral atoms' densities, and is harmless there. Where mixing didn't settle, a run went on by direct minimisation, and any error from FEXCP is that first try's.", "known_errors": "Against measurements, this study's HSE06 values (r²SCAN's at metals) were off on average by 0.32 eV (28.4%) in 55 shifts of atoms at interfaces or defects (with the right sign in 50 of the 51 of 0.3 eV or more), 0.33 eV (12.1%) in 16 shifts between layers (with the right sign in 16 of the 16 of 0.3 eV or more) and 0.42 eV (42% of a typical shift of 1 eV) in 38 lines counted from another element's or from a metal's Fermi level. Our marks are 25% with nine right signs in ten for each of the first two groups, and 0.5 eV for the third. By those, the first misses. Without GeO₂'s values, whose miss led us to change Ge's PAW file, the first group was 0.29 eV (26.6%) off, and the first misses. 49 more measured values have no calculated one. A measured peak's assignment to a bonding is itself often inferred, and some were measured on another shell, as Ga's and Ge's 3d. Of the shifts in the first two groups, O's 12 were 0.50 eV (32.1%) off; Si's 36 were 0.20 eV (10.8%) off; In's 2 were 0.20 eV (41%) off, too small. As a test of the frozen core, HSE06's shifts between gas molecules were set against all-electron ΔSCF in PySCF: F 1s was, on average over 9 shifts, 0.05 eV (3%) off, mostly too large; O 1s was, on average over 15 shifts, 0.02 eV (1%) off; Si 2p was, on average over 5 shifts, 0.26 eV (12%) too large; In 3d was, in one shift, within 0.01 eV (1%). In r²SCAN, a cell of twice the area moved six shifts in three clean stacks by up to 0.04 eV (4% of a shift of 1 eV), and a 4 × 4 mesh of k-points by up to 0.01. A shift between two layers includes this model's interface dipole. Its error can only be judged from the band offsets, which have the functional's own error too. In our DFT code's HSE06 its barrier for holes from amorphous InGaZnO₄ into amorphous SiO₂, as a mean over its interfaces, is 0.81 eV (51%) under one laboratory's measurement. Over this study's defects the size checks average 0.02, 0.03 and 0.07 eV at charges 0, ±1 and ±2 (about 9, 3 and 6% of the initial-state changes), though far-reaching forms have none. At ±3 and ±4, where few have one, the correction for the defect's images averages 0.4 eV (25%). No higher charge has one, so those are the least sure. ", "notes": ["With the defect in charge +2, 9 bonds beyond the defect's own atoms have formed or broken, so the changes include a rearrangement of the stack."], "conventions": "A shift is positive where the binding energy is higher, and counts from a layer's mean line in the clean stack: O 1s and In 3d from that of the amorphous InGaZnO₄ and Si 2p from that of the amorphous SiO₂. A mean line is that of the layer's regular inner atoms, with their mean initial state and the mean screening of up to three of them. A shift's initial-state part is that of the core's Kohn–Sham level in the ground state, and its final-state part is the rest, which comes from how the hole is screened. Each binding energy is calculated as a difference from the same line in a gas, and put on an absolute scale by the measured F 1s at 694.23 eV in HF (as given in Huang, J. Chem. Theory Comput., 20, 7990, 2024), O 1s at 539.9 eV in H₂O (as given in Huang, J. Chem. Theory Comput., 20, 7990, 2024) and Si 2p at 107.3 eV in SiH₄ (as given in Ozaki, arXiv:1607.05544, 2016). A shift uses no measured value. The valence edge of amorphous InGaZnO₄ is its bulk's, at the layer's middle in the clean stack, in each functional's own bands, and a crystal's includes spin–orbit coupling. Its distance from this cell's last filled level is our DFT code's, with r²SCAN's for PBEsol. A measurement from the Fermi level is higher by that level's height over the edge. An IAO charge is an atom's charge in our DFT code's intrinsic atomic orbitals, in HSE06, without the hole. Atoms keep their numbers in the clean stack. A depth counts from the plane that divides two layers, which an interface's own atoms can lie on either side of. Interface 1 is amorphous InGaZnO₄ under amorphous SiO₂. Interface 2 is amorphous InGaZnO₄ over amorphous SiO₂. Added atoms follow the last. A change is an atom's binding energy with the defect, less its own in the clean stack. Places in Å count from the defect's centre, with z across the layers. In the model of the images the defect is three Gaussian charges of either sign, at that centre and 4 Å above and below it, which add up to its own and are fitted to the far atoms' levels.", "mean_lines_of_the_clean_stack": [{"line": "In 3d", "layer": "amorphous InGaZnO₄", "inner_atoms": 8, "of_which_a_hole_counts_in_the_mean": 3, "shift_eV": "the zero", "In 3d binding energy from the valence edge of amorphous InGaZnO₄, less that of gaseous InCl₃ from the vacuum, eV": {"HSE06": -11.27, "r²SCAN": -10.46, "PBEsol": -10.17}, "standard_deviation_of_their_initial_state_shifts_in_PBEsol_eV": 0.14, "slope_of_the_layer's_initial_state_shifts_along_z_in_PBEsol_eV_per_nm": -0.1, "part of the line that is screening by the other layers, in the continuum model, eV": 0.06}, {"line": "O 1s", "layer": "amorphous InGaZnO₄", "inner_atoms": 48, "of_which_a_hole_counts_in_the_mean": 3, "shift_eV": "the zero", "O 1s binding energy from the valence edge of amorphous InGaZnO₄, eV": {"HSE06": 527.8, "r²SCAN": 528.65, "PBEsol": 529.04}, "standard_deviation_of_their_initial_state_shifts_in_PBEsol_eV": 0.29, "slope_of_the_layer's_initial_state_shifts_along_z_in_PBEsol_eV_per_nm": -0.1, "part of the line that is screening by the other layers, in the continuum model, eV": 0.04}, {"line": "Si 2p", "layer": "amorphous SiO₂", "inner_atoms": 19, "of_which_a_hole_counts_in_the_mean": 3, "shift_eV": "the zero", "Si 2p binding energy from the valence edge of amorphous InGaZnO₄, eV": {"HSE06": 100.33, "r²SCAN": 101.15, "PBEsol": 101.21}, "standard_deviation_of_their_initial_state_shifts_in_PBEsol_eV": 0.23, "slope_of_the_layer's_initial_state_shifts_along_z_in_PBEsol_eV_per_nm": 0.53, "part of the line that is screening by the other layers, in the continuum model, eV": -0.11}, {"line": "O 1s", "layer": "amorphous SiO₂", "inner_atoms": 37, "of_which_a_hole_counts_in_the_mean": 3, "shift_eV": {"HSE06": 1.6, "r²SCAN": 1.64, "PBEsol": 1.53}, "O 1s binding energy from the valence edge of amorphous InGaZnO₄, eV": {"HSE06": 529.41, "r²SCAN": 530.29, "PBEsol": 530.57}, "standard_deviation_of_their_initial_state_shifts_in_PBEsol_eV": 0.22, "slope_of_the_layer's_initial_state_shifts_along_z_in_PBEsol_eV_per_nm": 0.53, "part of the line that is screening by the other layers, in the continuum model, eV": -0.09}], "the_same_atoms_in_the_clean_stack": [{"atom": "O223", "place": "0.4 Å into the amorphous InGaZnO₄ from interface 1", "bonds_angstrom": {"Si147": 1.654, "Zn41": 1.938, "In28": 2.243}, "bond_angles_degrees": [103, 107, 149], "iao_charge": -1.01, "O 1s shift, eV": {"HSE06": 0.68, "r²SCAN": 0.7}, "parts_of_PBEsol's_shift_eV": {"initial_state": -0.11, "final_state": 0.72}}, {"atom": "Si147", "place": "0.1 Å into the amorphous SiO₂ from interface 1", "bonds_angstrom": {"O135": 1.616, "O66": 1.627, "O223": 1.654, "O176": 1.667}, "iao_charge": 1.73, "Si 2p shift, eV": {"r²SCAN": -0.6}, "parts_of_PBEsol's_shift_eV": {"initial_state": -0.07, "final_state": -0.54}}, {"atom": "In30", "place": "0.1 Å into the amorphous SiO₂ from interface 1", "bonds_angstrom": {"O107": 1.995, "O127": 2.078, "O123": 2.137, "O176": 2.194, "O202": 2.325}, "iao_charge": 1.3, "In 3d shift, eV": {"HSE06": 0.06, "r²SCAN": 0.06, "PBEsol": 0.05}, "parts_of_PBEsol's_shift_eV": {"initial_state": -0.22, "final_state": 0.27}}], "with_the_defect": [{"charge": "+2", "net_spin_moment_mu_B": 0, "Fermi levels at which our DFT code's HSE06 has it lowest of the charges that stayed at the defect, in eV over the valence edge of amorphous InGaZnO₄ where that layer comes nearest, in a gap of 2.62 eV": [0.0, 2.62], "place": "0.3 Å into the amorphous InGaZnO₄ from interface 1", "new_bonds_angstrom": {"Ga9–O231": 2.23, "In26–O234": 2.49, "In28–O212": 2.2, "In30–O184": 2.18, "Zn49–O61": 2.2, "Zn54–O108": 2.21, "Si147–F247": 1.61}, "broken_bonds_angstrom": {"In25–O184": 2.86, "In28–O223": 3.24, "Zn49–O178": 2.48, "Zn54–O61": 3.21}, "atoms_with_a_hole": [{"atom": "F247", "which": "added", "place": "0.4 Å into the amorphous InGaZnO₄ from interface 1", "bonds_angstrom": {"Si147": 1.609}, "iao_charge": -0.51, "F 1s binding energy from the valence edge of amorphous InGaZnO₄, eV": {"HSE06": 684.46, "r²SCAN": 685.33, "PBEsol": 685.39}}, {"atom": "O223", "which": "bonded to the added H", "place": "0.2 Å into the amorphous InGaZnO₄ from interface 1", "bonds_angstrom": {"H246": 0.988, "Si147": 1.686, "Zn41": 2.049}, "bond_angles_degrees": [110, 110, 123], "iao_charge": -0.88, "O 1s shift, eV": {"HSE06": 3.67, "r²SCAN": 3.62, "PBEsol": 3.32}, "parts_of_PBEsol's_shift_eV": {"initial_state": 1.85, "final_state": 1.47}, "change_eV": {"HSE06": 2.99, "r²SCAN": 2.92, "PBEsol": 2.71}, "parts_of_PBEsol's_change_eV": {"initial_state": 1.96, "final_state": 0.75}}, {"atom": "Si147", "which": "bonded to the added F", "place": "0.3 Å into the amorphous SiO₂ from interface 1", "bonds_angstrom": {"O135": 1.579, "O66": 1.592, "F247": 1.609, "O223": 1.686}, "iao_charge": 1.85, "parts_of_PBEsol's_shift_eV": {"initial_state": 1.16, "final_state": -0.29}, "change_eV": {"HSE06": 1.64, "r²SCAN": 1.59, "PBEsol": 1.48}, "parts_of_PBEsol's_change_eV": {"initial_state": 1.23, "final_state": 0.25}}, {"atom": "In30", "which": "3.1 Å from the defect's centre", "place": "0.4 Å into the amorphous SiO₂ from interface 1", "bonds_angstrom": {"O107": 1.974, "O127": 2.096, "O184": 2.175, "O123": 2.206, "O202": 2.34}, "iao_charge": 1.32, "In 3d shift, eV": {"HSE06": 0.97, "r²SCAN": 0.94, "PBEsol": 0.88}, "parts_of_PBEsol's_shift_eV": {"final_state": 0.27}, "change_eV": {"HSE06": 0.91, "r²SCAN": 0.88, "PBEsol": 0.82}, "parts_of_PBEsol's_change_eV": {"initial_state": 0.83, "final_state": -0.01}}], "near_atoms_angstrom": {"F247": [0.37, 0.94, -0.07], "Si147": [-1.04, 0.71, 0.65], "O223": [-1.37, -0.86, 0.12], "H246": [-0.74, -1.5, 0.52], "O135": [0.69, 2.22], "O66": [-2.06, 1.75, 0.0], "Zn41": [-1.81, -0.82, -1.88], "O107": [2.15, 0.06, 1.83], "O178": [-0.81, 0.6, -2.73], "O127": [0.81, -2.66, 1.21], "Ga11": [0.65, 1.72, -2.44], "In30": [2.53, -1.55, 0.75], "O202": [1.7, -2.73, -1.09], "O61": [1.99, 0.55, -2.71], "O65": [0.56, 3.3, -1.47], "O194": [2.46, 2.61], "Si157": [-3.67, -0.04], "O190": [0.15, -1.37, 3.56], "O136": [-0.6, -4.02, -0.6], "O131": [-2.04, -3.37, 2.25], "In28": [-2.53, -3.87, 0.39]}, "PBEsol's initial-state changes of the near atoms' lines, with no hole, eV": {"Si147 2p": 1.23, "O223 1s": 1.96, "O135 1s": 0.88, "O66 1s": 0.74, "Zn41 2p": 0.72, "O107 1s": 0.9, "O178 1s": 0.34, "Ga11 2p": 0.42, "In30 3d": 0.83, "O202 1s": 0.51, "O61 1s": 0.49, "O65 1s": 0.49, "O194 1s": 0.5, "Si157 2p": 0.62, "O190 1s": 0.77, "O136 1s": 0.52, "O131 1s": 0.67}}], "agreement_of_the_functionals_on_the_changes": {"margin": 0.1, "all methods": {"on_each_atom's_sign": {"agree": 3, "disagree": 0}, "on_each_pair's_order": {"agree": 3, "disagree": 0}}, "r²SCAN against HSE06": {"on_each_atom's_sign": {"agree": 3, "disagree": 0}, "on_each_pair's_order": {"agree": 3, "disagree": 0}, "mean_difference": -0.05, "mean_absolute_difference_as_percent_of_the_mean_size": 2.7, "mean_absolute_difference_in_changes_between_atoms_as_percent_of_their_mean_size": 1.9}, "PBEsol against HSE06": {"on_each_atom's_sign": {"agree": 3, "disagree": 0}, "on_each_pair's_order": {"agree": 3, "disagree": 0}, "mean_difference": -0.177, "mean_absolute_difference_as_percent_of_the_mean_size": 9.6, "mean_absolute_difference_in_changes_between_atoms_as_percent_of_their_mean_size": 9.1}}, "median minutes for one hole on 32 CPUs, with each functional starting from the last one's orbitals": {"PBEsol": 8.6, "r²SCAN": 7.2, "HSE06": 64.5}, "run_times": ["single points of the ground state in VASP, in PBEsol, then r²SCAN, then HSE06, 2 runs (245 to 246 atoms): 4,713 to 6,118 s each on 32 vCPUs (AMD EPYC, Intel Xeon).", "single points with a core hole in VASP, in PBEsol, then r²SCAN, then HSE06, 19 runs (245 to 246 atoms): 3,908 to 8,041 s each on 32 vCPUs (AMD EPYC, Intel Xeon)."]}